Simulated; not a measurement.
{"formula": "KP3O8", "space_group": "P-3", "property": "relaxed structure and formation energy", "method": {"name": "r²SCAN", "program": "dft", "known_error": "On oxides and halides in our tests, it missed measured formation enthalpies by 0.07 eV per atom and volumes by 1% on average. Its competing phases and elements may have used any of our builds. Put on one zero, their energies agreed within 0.13 meV per atom in nine of ten, but about one magnetic run in fifty ended in another state."}, "notes": ["A learned potential took the relaxation's first steps, and DFT finished it. No distortion of lower symmetry was looked for, except any that an order of spins or orbitals brings, so the crystal may be unstable against one.", "The hull is built from a list of measured and predicted phases of these elements, in the same method. Most of those were relaxed by a learned potential and then loosely by DFT, which in a few left the potential's cell as it was.", "A label such as P1 counts that element's sites, in the structure's order.", "The formation energy is relative to bcc K, black P (measured enthalpies usually start from red P or else from white P, which lies higher) and O₂ molecules.", "Our list of phases has no other structure of this formula, so none was compared.", "The gap in r²SCAN is typically 20 to 30% too narrow, by our tests."], "structure": {"cell": {"a": 4.516, "c": 8.42}, "sites": [["K", "1a", 0, 0, 0], ["P", "1b", 0, 0, 0.5], ["P", "2d", "1/3", "2/3", 0.3144], ["O", "2d", "1/3", "2/3", 0.139], ["O", "6g", 0.0425, 0.3214, 0.3818]], "relaxed_in": "r²SCAN", "before_relaxation": {"source": "a calculated one from the Alexandria database", "space_group": "P-3", "cell": {"a": 4.577, "c": 8.581}, "sites": [["K", "1a", 0, 0, 0], ["P", "1b", 0, 0, 0.5], ["P", "2d", "1/3", "2/3", 0.3164], ["O", "2d", "1/3", "2/3", 0.1428], ["O", "6g", 0.0464, 0.3213, 0.3827]]}}, "values": {"formation_energy_eV_per_atom": -2.253, "energy_above_hull_meV_per_atom": 11, "cohesive_energy_eV_per_atom": 5.06, "band_gap_eV": 6.06, "gap_is_direct": false, "least_direct_gap_eV": 6.19, "density_g_per_cm3": 2.9, "volume_Å3_per_atom": 12.39, "magnetic_order": "none", "dimensions_of_bonding": 3, "is_polar": false, "nearest_neighbours_Å": {"P–O": 1.48, "K–O": 2.86}, "neighbours": {"K": "6 O at 2.86 Å [6 more O at 3.49 Å]", "P1": "6 O at 1.69 Å", "P2": "4 O (1 at 1.48 and 3 at 1.56 Å)", "O1": "1 P at 1.48 Å and 3 K at 2.86 Å", "O2": "2 P at 1.56 and 1.69 Å (139° apart)"}, "lowest_mixture_of_other_formulas": [{"formula": "K2P4O11", "space_group": "C2", "share_of_atoms": 0.708, "formation_energy_eV_per_atom": -2.324, "structure_is_from": "our own calculations"}, {"formula": "P2O5", "space_group": "Pnma", "share_of_atoms": 0.292, "formation_energy_eV_per_atom": -2.118, "structure_is_from": "the Materials Project"}], "energy_above_that_mixture_meV_per_atom": 11}, "notes_on_the_results": {"notes": ["Through its 6 O, P1 shares corners with 6 P (P–O–P 139°). Through its 4 O, P2 shares corners with 3 P (P–O–P 139°). That count leaves out K.", "The relaxed crystal is itself among the listed phases, one from Alexandria.", "No moments survive from a start with parallel spins.", "The band gap is indirect, from A to Γ. The least direct gap lies at Γ."]}, "run_times": {"relaxation_and_ground_state": ["The learned potential PET-MAD, first guess at the structure, which DFT may not use (12 atoms): 14 s on 4 vCPUs (Intel Xeon).", "r²SCAN single point, 2 runs (12 atoms): 4 s (75 k-points, spin-polarised) and 6 s (320 k-points) on 4 vCPUs.", "r²SCAN relaxation (12 atoms, 75 k-points, 6 steps): 5 s on 4 vCPUs (Intel Xeon 6975P-C).", "r²SCAN single point with band energies, 3 runs (12 atoms, 75 k-points): from 8 s (bands at 17 k-points) to 11 s (bands at 9 k-points) on 4 vCPUs (Intel Xeon 6975P-C), summing to 30 s.", "Together these used 3.9 vCPU-minutes."]}}